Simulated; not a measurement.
{"step": "RuF5* + H* → RuF4* + HF*", "face": "RuAl(100)", "about": "Part of a network of reactions for the thermal atomic layer deposition of RuAl on itself. The slab was cut from the crystal at rev-vdW-DF2's lattice (a = 2.993 Å), and is 8.8 Å thick, with its lowest 57% of atoms held and Al outermost. In rev-vdW-DF2 it had the lowest surface energy of 8 endings of 5 low-index faces that aren't polar, each in its smallest cell, at chemical potentials midway between those of the film's equilibria with its two neighbouring solids. In rev-vdW-DF2's tests of this slab with Cl, CO and an adatom, a finer k-mesh than the energies' moved an energy of adsorption by up to 0.02 eV (0.9%), a wider cell (where the site was the same) by 0.02 eV (0.9%), and more held layers by 0.02 eV (1.2%), where the percentages are of those energies' mean size.", "method": "Plane-wave PAW DFT in our DFT code. rev-vdW-DF2 made the structures and vibrations, from starts that learned potentials proposed, and r²SCAN+rVV10, optB88-vdW and RPBE are single points on those structures. optB88-vdW is close kin to rev-vdW-DF2, so their agreement shows little, and RPBE has no dispersion, so it binds large fragments too weakly. A star marks what is adsorbed. Each fragment is alone in its cell on a clean face, where a film that grows is crowded and rough. Energies are electronic, with no zero-point energy unless they say so. The slab is Al48Ru36, with its lowest 48 atoms held, in a cell of 1.07 nm² by 27.5 Å, with a dipole correction. Its k-mesh is 2×2 shifted for structures and 3×3 for energies, which are extrapolated from a Gaussian smearing of 0.2 eV. Each energy had a search for lower electronic states. rev-vdW-DF2's also tested for a magnet, and the other methods have spin only where it found one. Reactants and products are each at their lowest found, and apart, from runs that aren't among those timed here. For a metal complex that any cycle doses, a whole silane, H2, O2, O3 and N2O, that is only among the forms in which it lands from the gas.", "search": "The learned potential PET-MAD began 36 scans and 80 guesses with the bonds half made, and refined the lowest.", "known_errors": ["Against 9 binding energies of H, O and small molecules on Ru, Rh and Ir, derived from measurements, the mean absolute error was 0.33 eV (29% of the mean size) in rev-vdW-DF2, 0.49 (43%) in r²SCAN+rVV10, 0.33 (29%) in optB88-vdW and 0.29 (25%) in RPBE. In rev-vdW-DF2, all of them were too strong. RPBE's error is mostly that of NH₃ and two alkanes, which it binds too weakly or not at all. In rev-vdW-DF2, 7 differences between them of over 0.2 eV (0.61 on average) were 25% off, and 100% had the right sign. So rev-vdW-DF2 missed our pass mark (0.2 eV and 25%, with differences under 50% off and 85% right in sign). Trends between faces are barely tested. No measured case had a halogen, a precursor or a large ligand, or was on Mo or a compound.", "In all 26 whole reactions that were checked against tabulated enthalpies (of metal halides, carbonyls and RuO₄), all four methods put the way from the gaseous precursor to the film too far uphill, by a mean 1.6 to 1.9 eV a molecule (47% to 57% of the mean size). Their spread doesn't show this error, and how it's shared among the steps is unknown.", "A random 162 steps were searched again on PET-MAD alone, about three times as hard and from another seed. In rev-vdW-DF2 its top was over 0.1 eV lower (about 14% of a typical barrier) in 24, and that much higher in 11. Only 10 of the lower ones were converged saddles that lead to the products, and those were at most 0.5 eV lower.", "As a test of the program alone, VASP made r²SCAN+rVV10 single points on the same structures for 1099 steps of smaller fragments without spin. Its barriers differed from our DFT code's by a mean 0.004 eV (0.6% of their mean size), and by at most 0.03."], "outcome": "Its barrier is unknown, which doesn't show that the step is slow. The search with the potential found no path from these reactants to these products.", "reaction_energy_eV": {"rev-vdW-DF2": 0.08, "r²SCAN+rVV10": 0.0, "optB88-vdW": 0.21, "RPBE": 0.05, "range": "0.21 eV, of values near zero (0.21 eV without RPBE)", "signs": "too near zero to tell"}, "run_times": ["a search for a fragment's poses with the learned potential PET-MAD (90 atoms): 1,112 s on 16 vCPUs (Intel Xeon).", "a search for a step's saddles with the learned potential PET-MAD (91 atoms): 2,725 s on 16 vCPUs (Intel Xeon)."]}